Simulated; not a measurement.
{"formula": "CsSrCl3", "space_group": "Pm-3m", "property": "electric field gradients and quadrupole couplings", "method": {"name": "r²SCAN+rVV10", "program": "dft", "known_error": "In our tests on 74 crystals, 83 quadrupole couplings of various elements lay typically 10% from the measured ones, and within 25% four times in five, though small ones can be far off."}, "notes": ["The gradients are for atoms at rest. Vzz is the tensor's principal value of largest size. A coupling is the size of eQVzz/h, for the isotope's tabulated quadrupole moment Q (Stone, IAEA, INDC(NDS)-0833, 2021).", "The remaining notes are on the crystal's structure and ground state.", "The gap of a halide in r²SCAN+rVV10 is typically 25 to 35% too narrow, by our tests."], "caution": "The crystal's structure or ground state is in some doubt; see the notes after the results.", "structure": {"cell": {"a": 5.624}, "sites": [["Cs", "1a", 0, 0, 0], ["Sr", "1b", 0.5, 0.5, 0.5], ["Cl", "3c", 0, 0.5, 0.5]], "relaxed_in": "r²SCAN+rVV10", "starting_structure": "a calculated one from the Materials Cloud three-dimensional crystals database, as copied in the data set Massive Atomic Diversity"}, "values": {"sites": {"Cs": {"Vzz_1e21_V_per_m2": 0.0}, "Sr": {"Vzz_1e21_V_per_m2": 0.0}, "Cl": {"Vzz_1e21_V_per_m2": 1.11, "asymmetry": 0.0, "Vzz_axis": "along ⟨100⟩ (towards a neighbouring Sr)", "isotope": "35Cl", "quadrupole_coupling_size_MHz": 2.19, "highest_NQR_line_MHz": 1.1}}}, "ground_state": {"method": "r²SCAN+rVV10", "program": "dft", "energy_above_hull_meV_per_atom": 36, "magnetic_order": "none"}, "notes_on_the_results": {"notes": ["Among the atoms of Cl, Vzz lies along 3 different directions.", "By Löwdin's projections, Cl's p orbital along the axis of Vzz holds 1.81 electrons, and the two across it 1.85 each on average. These counts move charge from anions to cations, so they compare only between sites with like neighbours, and to about 0.03 electron. In our tests an imbalance of under 0.2 electron followed the gradient poorly.", "The remaining notes are on the crystal's structure and ground state.", "Another structure of this formula, one from the Materials Project in space group Pnma, lies 17 meV per atom below the crystal."]}, "run_times": {"this_property": ["r²SCAN+rVV10 single point with electric field gradients (5 atoms, 256 k-points): 7 s on 4 vCPUs (AMD EPYC).", "r²SCAN+rVV10 single point (5 atoms, 256 k-points): 6 s on 4 vCPUs (AMD EPYC).", "Together these used 52 vCPU-seconds."]}}